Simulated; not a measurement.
{"formula": "ScVCl6", "space_group": "C2/c", "property": "Bader charges", "method": {"name": "r²SCAN+U+rVV10 (U = 1 eV on V), with Bader's analysis of the density", "program": "our DFT code", "known_error": "In our tests on over 100 crystals, our DFT code's and VASP's mean charges of an element differed by 0.01 e in the median, and by about 0.3 e at most, in perchlorates, where our DFT code's match a calculation with all the electrons."}, "notes": ["A Bader charge is not an oxidation state: in a salt it's usually smaller, and in an alloy it also counts how the atoms share the space.", "Our own script averages the atoms' charges, and gives any maximum of the density on a bond between two like atoms of a non-metal or metalloid to those atoms.", "The remaining notes are on the crystal's structure and ground state.", "In our tests on five chlorides and bromides, the gap in r²SCAN with a U was up to 1.5 eV too narrow.", "r²SCAN+U+rVV10 can choose the wrong magnetic order, or give one to a crystal that really has none.", "With a U, an order of the d orbitals can distort a crystal far more than it really does."], "caution": "The crystal's structure or ground state is in some doubt; see the notes after the results.", "structure": {"cell": {"a": 6.188, "b": 10.748, "c": 11.714, "beta": 90.51}, "sites": [["Sc", "4e", 0, 0.1673, 0.25], ["V", "4e", 0, 0.4999, 0.25], ["Cl", "8f", 0.144, 0.3385, 0.3699], ["Cl", "8f", 0.1698, 0.3468, 0.8682], ["Cl", "8f", 0.1859, 0.0063, 0.3675]], "relaxed_in": "r²SCAN+U+rVV10 (U = 1 eV on V)", "starting_structure": "a calculated one, made by putting other elements into a structure from the Materials Project or the Crystallography Open Database and relaxing it with the learned potential PET-OMat"}, "values": {"mean_charges_e": {"Sc": 2.01, "V": 1.78, "Cl": -0.63}, "mean_basin_volumes_Å3": {"Sc": 9.5, "V": 9.3, "Cl": 29.2}}, "ground_state": {"method": "r²SCAN+U+rVV10", "program": "our DFT code", "energy_above_hull_meV_per_atom": 8, "magnetic_order": "antiferromagnetic", "kind_of_order_is_decided_in_this_method": false}, "notes_on_the_results": {"notes": ["The remaining notes are on the crystal's structure and ground state.", "The crystal's relaxation began in space group P-31c with 16 atoms in the primitive cell, and didn't keep that symmetry.", "The magnetic order is undecided, since the lowest states are too close to rank with confidence.", "The gap depends on the order: in r²SCAN+U+rVV10 and on the same k-points, another state, with a net moment of 2.0 μB per formula unit, has a gap that is 0.07 eV narrower."]}, "run_times": {"this_property": ["Our DFT code, r²SCAN+U+rVV10 single point with Bader charges (16 atoms, 96 k-points, spin-polarised): 62 s on 16 vCPUs (Intel Xeon)."]}}